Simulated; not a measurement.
{"step": "C2H6* → 2 CH3*", "face": "IrAl(110)", "about": "Part of a network of reactions for the thermal atomic layer deposition of IrAl on itself. The slab was cut from the crystal at rev-vdW-DF2's lattice (a = 3.006 Å), and is 6.5 Å thick, with its lowest 50% of atoms held and Al and Ir outermost. In rev-vdW-DF2 it had the lowest surface energy, by only 1 to 3%, of 8 endings of 5 low-index faces that aren't polar, each in its smallest cell, at chemical potentials midway between those of the film's equilibria with its two neighbouring solids. In rev-vdW-DF2's tests of this slab with Cl, CO and an adatom, a finer k-mesh than the energies' moved an energy of adsorption by up to 0.04 eV (2.2%), a wider cell (where the site was the same) by 0.02 eV (1.0%), and more held layers by 0.08 eV (4.1%), where the percentages are of those energies' mean size.", "method": "Plane-wave PAW DFT in our DFT code. rev-vdW-DF2 made the structures and vibrations, from starts that learned potentials proposed, and r²SCAN+rVV10, optB88-vdW and RPBE are single points on those structures. optB88-vdW is close kin to rev-vdW-DF2, so their agreement shows little, and RPBE has no dispersion, so it binds large fragments too weakly. A star marks what is adsorbed. Each fragment is alone in its cell on a clean face, where a film that grows is crowded and rough. Energies are electronic, with no zero-point energy unless they say so. The slab is Al32Ir32, with its lowest 32 atoms held, in a cell of 1.02 nm² by 25 Å, with a dipole correction. Its k-mesh is 2×2 shifted for structures and 3×3 for energies, which are extrapolated from a Gaussian smearing of 0.2 eV. Each energy had a search for lower electronic states. rev-vdW-DF2's also tested for a magnet, and the other methods have spin only where it found one. Wavenumbers are with the slab held still, so by the reduced mass the stretch of a bond to one of its atoms is too low, by up to about half where that atom is much the lighter. Reactants and products are each at their lowest found, and apart, from runs that aren't among those timed here. Free molecules and solids were relaxed in rev-vdW-DF2 too, in cells and meshes of their own, and each method has one cutoff for them and the slab. Atoms count as bonded within 1.22 times the sum of their covalent radii plus 0.1 Å, and hollows of different stacking aren't told apart.", "search": "The learned potential PET-MAD began 18 scans and 40 guesses with the bonds half made, and refined the lowest, which it also tried at 24 other places. Another learned potential climbed from 32 copies of the lowest tops. DFT tried 3 of the lowest paths, and a lower one may exist. Moves between sites and conformers are taken to be faster than the step. One calculator jumped between all these structures, which is the likely cause of any warning on its trajectory's energy.", "known_errors": ["Against 15 barriers of small molecules on Ru, Rh, Ir and NiAl, derived from measurements (three are those of functionals that match molecular beams, one of them RPBE), the mean absolute error was 0.41 eV (46% of the mean size) in rev-vdW-DF2, 0.50 (55%) in r²SCAN+rVV10, 0.35 (39%) in optB88-vdW and 0.16 (18%) in RPBE. On average rev-vdW-DF2 put the 7 from the gas 0.56 eV (77%) too low, the 5 splittings on the surface 0.29 eV (31%) too low and the 3 recombinations 0.28 eV (22%) too high. In rev-vdW-DF2, 29 differences between them of over 0.2 eV (0.87 on average) were 58% off, and 86% had the right sign. So rev-vdW-DF2 missed our pass mark (0.2 eV and 25%, with differences under 50% off and 85% right in sign). RPBE met it. Trends between faces are barely tested. No measured case had a halogen, a precursor or a large ligand, or was on Mo or a silicide.", "A random 162 steps were searched again on PET-MAD alone, about three times as hard and from another seed. In rev-vdW-DF2 its top was over 0.1 eV lower (about 14% of a typical barrier) in 24, and that much higher in 11. Only 10 of the lower ones were converged saddles that lead to the products, and those were at most 0.5 eV lower.", "As a test of the program alone, VASP made r²SCAN+rVV10 single points on the same structures for 1099 steps of smaller fragments without spin. Its barriers differed from our DFT code's by a mean 0.004 eV (0.6% of their mean size), and by at most 0.03."], "outcome": "The top is a saddle that was converged on DFT's forces, with a negative curvature along its mode. DFT relaxations from its two sides gave the structures before and after it. Those could stop at 0.05 eV/Å, so either may be a shelf and no true minimum.", "top_above_the_reactants_eV": {"rev-vdW-DF2": 2.83, "r²SCAN+rVV10": 2.89, "optB88-vdW": 2.92, "RPBE": 3.17, "range": "0.34 eV, 12% of their mean size (0.09 eV without RPBE)"}, "top_above_the_free_molecule_eV": {"rev-vdW-DF2": 2.61, "r²SCAN+rVV10": 2.63, "optB88-vdW": 2.64, "RPBE": 3.29, "range": "0.68 eV, 24% of their mean size (0.03 eV without RPBE)", "signs": "agree"}, "reaction_energy_eV": {"rev-vdW-DF2": 0.34, "r²SCAN+rVV10": 0.29, "optB88-vdW": 0.4, "RPBE": 0.64, "range": "0.35 eV, 84% of their mean size (0.11 eV without RPBE)", "signs": "agree"}, "rates": {"about": "By transition-state theory, at kT/h over the highest in free energy of the top and the two sides, with no tunnelling, diffusion or count of equivalent paths. Where two fragments meet, a constant is per site, and is to be multiplied by both coverages. The adsorbate's atoms vibrate harmonically on a rigid slab, with imaginary modes and those under 50 cm⁻¹ raised to that, which understates the entropy of what is loosely bound.", "°C": [200, 300, 400], "forward": {"rev-vdW-DF2_zero_point_change_to_the_top_eV": -0.07, "rev-vdW-DF2_prefactor_over_the_top_at_300_°C_per_s": "1.3e+11", "log10_rate_constant_per_s": {"rev-vdW-DF2": [-18.3, -13.2, -9.5], "r²SCAN+rVV10": [-18.9, -13.7, -10.0], "optB88-vdW": [-19.2, -13.9, -10.2], "RPBE": [-21.9, -16.2, -12.1], "range": [3.6, 3.0, 2.6], "range_without_RPBE": [0.9, 0.7, 0.7]}}, "backward": {"rev-vdW-DF2_zero_point_change_to_the_top_eV": 0.02, "rev-vdW-DF2_prefactor_over_the_top_at_300_°C_per_s": "2.6e+11", "log10_rate_constant_per_s": {"rev-vdW-DF2": [-15.2, -10.6, -7.4], "r²SCAN+rVV10": [-16.4, -11.5, -8.1], "optB88-vdW": [-15.5, -10.8, -7.5], "RPBE": [-15.7, -10.9, -7.6], "range": [1.2, 0.9, 0.7], "range_without_RPBE": [1.2, 0.9, 0.7]}}, "from_the_gas": {"about": "Of an ideal gas that is trapped at every collision, and then either leaves or takes this step, on 15 sites a nm².", "collisions_per_site_and_s_at_10_Pa": [15000.0, 13000.0, 12000.0], "log10_chance_per_collision": {"rev-vdW-DF2": [-30.1, -25.2, -21.7], "r²SCAN+rVV10": [-30.4, -25.4, -21.9], "optB88-vdW": [-30.5, -25.5, -22.0], "RPBE": [-37.5, -31.3, -26.9], "range": [7.4, 6.1, 5.2], "range_without_RPBE": [0.4, 0.3, 0.3]}}}, "in_rev-vdW-DF2": {"apart": {"C2H6*": "no bond to the slab", "CH3*": "C to 1 Ir"}, "along_the_path": {"before": {"eV_against_the_top_on_the_structures_mesh": -2.81, "parting_C1–C5_Å": 1.53, "bonded": "no bond to the slab"}, "top": {"eV_against_the_top_on_the_structures_mesh": 0.0, "parting_C1–C5_Å": 1.98, "bonded": "C to 1 Ir"}, "after": {"eV_against_the_top_on_the_structures_mesh": -1.88, "parting_C1–C5_Å": 2.64, "bonded": "C to 1 Al and 1 Ir (×2); H to 1 Al (×2)"}}, "at_the_top": {"bonds_to_the_slab_Å": {"C1–Ir(s)": [2.5]}, "own_bonds_Å": {"C1–H2": 1.1, "C1–H3": 1.09, "C1–H4": 1.1, "C5–H6": 1.1, "C5–H7": 1.09, "C5–H8": 1.09}, "bader_charge_e": -0.1, "bader_charges_e": {"C1": -0.12, "H2": 0.04, "H3": 0.04, "H4": -0.01, "C5": -0.12, "H6": -0.01, "H7": 0.04, "H8": 0.04}, "work_function_eV": {"clean": 5.22, "with_it": 4.58}, "d_band_centre_of_the_bonded_atoms_when_clean_eV": -1.69, "largest_move_of_a_slab_atom_Å": 0.25, "wavenumbers_cm-1": "678i 92 99 104 186 262 265 371 770 776 882 894 1206 1222 1389 1400 1447 1457 2845 2857 2985 3005 3080 3087", "structure_Å": "C1 0.00 0.00 2.30; H2 -0.43 -0.53 3.16; H3 0.67 0.80 2.62; H4 -0.88 0.43 1.79; C5 1.27 -1.51 2.30; H6 2.16 -1.93 1.80; H7 0.60 -2.33 2.60; H8 1.68 -1.00 3.18; Ir(s) 0.64 -0.75 0.00"}}, "notes": ["In RPBE the reactant lies above the free molecule at this structure, so that method's rates here mean little.", "No barrier was sought between the gas and its adsorbed state."], "run_times": ["a search for a fragment's poses with the learned potential PET-MAD (72 atoms): 187 s on 16 vCPUs (Intel Xeon).", "a search for a step's saddles with the learned potential PET-MAD (72 atoms): 1,193 s on 16 vCPUs (Intel Xeon).", "rev-vdW-DF2 search for a saddle and its ends in our DFT code, with the learned potential PET-MAD choosing the steps, 2 runs (72 atoms): 400 to 534 s each on 16 vCPUs (Intel Xeon).", "rev-vdW-DF2 relaxation of a slab in our DFT code (64 atoms): 18 s on 16 vCPUs (AMD EPYC).", "rev-vdW-DF2 single point on a slab in our DFT code, with a search for lower electronic states, 3 runs (64 to 72 atoms): 13 to 225 s each on 16 vCPUs (AMD EPYC).", "r²SCAN+rVV10 single point on a slab in our DFT code, with a search for lower electronic states, 2 runs (64 to 72 atoms): 79 to 144 s each on 16 vCPUs (AMD EPYC, Intel Xeon).", "optB88-vdW single point on a slab in our DFT code, with a search for lower electronic states, 2 runs (64 to 72 atoms): 30 to 35 s each on 16 vCPUs (AMD EPYC).", "RPBE single point on a slab in our DFT code, with a search for lower electronic states, 2 runs (64 to 72 atoms): 19 to 32 s each on 16 vCPUs (AMD EPYC).", "searches for saddles and their ends with a learned potential, and not DFT (72 atoms): 29 s on one shared H100.", "rev-vdW-DF2 force constants of an adsorbate by finite differences in our DFT code, 2 runs (72 atoms): 586 to 724 s each on 16 vCPUs (Intel Xeon)."]}